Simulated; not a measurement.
{"formula": "Bi2O3", "space_group": "P2_1/c", "property": "Raman spectrum", "method": {"name": "harmonic modes at Γ, from force constants, Born charges and Raman tensors by perturbation theory in r²SCAN, with Placzek's formula for a powder's areas at 532 nm and 300 K, off resonance", "program": "The DFT code, with our own scripts for the modes, their symmetries and their areas", "known_error": "In our tests on 40 insulators, half of 110 measured Raman lines were met within 1.4%, and nine in ten within 7%; the line of largest area was the one that is measured strongest in 8 of 10 crystals (whose spectra we took from memory), and no efficiency was set against a measured one."}, "notes": ["Strongest means of largest area. Widths aren't calculated, and a narrow line may stand taller.", "Only a few kinds of bond are examined in naming a mode's motion, so it may also stretch others.", "The vibrations are calculated without spin–orbit coupling, which can shift them with such heavy atoms.", "The remaining notes are on the crystal's structure and ground state.", "With spin–orbit coupling a gap in r²SCAN is usually too narrow, so it needn't be nearer the real one than the gap without."], "caution": "Some of these results are doubtful; see the notes after them.", "values": {"lines_allowed_by_symmetry": 30, "strongest_line_cm-1": 319, "strongest_line_percent_of_area": 24, "strongest_line_efficiency_1e-9_per_cm_per_sr": 1100, "total_efficiency_1e-9_per_cm_per_sr": 4700, "lines": [{"frequency_cm-1": 55, "symmetry": "Ag", "area_percent_of_strongest": 16, "kinetic_energy_and_motion": "Bi 93%"}, {"frequency_cm-1": 63, "symmetry": "Bg", "area_percent_of_strongest": 2, "kinetic_energy_and_motion": "Bi 95%"}, {"frequency_cm-1": 64, "symmetry": "Ag", "area_percent_of_strongest": 2, "kinetic_energy_and_motion": "Bi 94%"}, {"frequency_cm-1": 70, "symmetry": "Bg", "area_percent_of_strongest": 15, "kinetic_energy_and_motion": "Bi 96%"}, {"frequency_cm-1": 88, "symmetry": "Ag", "area_percent_of_strongest": 14, "kinetic_energy_and_motion": "Bi 99%"}, {"frequency_cm-1": 93, "symmetry": "Bg", "area_percent_of_strongest": 5, "kinetic_energy_and_motion": "Bi 89%"}, {"frequency_cm-1": 96, "symmetry": "Ag", "area_percent_of_strongest": 26, "kinetic_energy_and_motion": "Bi 95%"}, {"frequency_cm-1": 104, "symmetry": "Bg", "area_percent_of_strongest": 9, "kinetic_energy_and_motion": "Bi 60%, O 40%"}, {"frequency_cm-1": 121, "symmetry": "Ag", "area_percent_of_strongest": 28, "kinetic_energy_and_motion": "Bi 92%"}, {"frequency_cm-1": 141, "symmetry": "Ag", "area_percent_of_strongest": 5, "kinetic_energy_and_motion": "Bi 94%"}, {"frequency_cm-1": 142, "symmetry": "Bg", "area_percent_of_strongest": 3, "kinetic_energy_and_motion": "Bi 89%"}, {"frequency_cm-1": 153, "symmetry": "Bg", "area_percent_of_strongest": 14, "kinetic_energy_and_motion": "Bi 77%, O 23%"}, {"frequency_cm-1": 159, "symmetry": "Bg", "area_percent_of_strongest": "<1", "kinetic_energy_and_motion": "Bi 62%, O 38%"}, {"frequency_cm-1": 187, "symmetry": "Ag", "area_percent_of_strongest": 22, "kinetic_energy_and_motion": "O 94%"}, {"frequency_cm-1": 212, "symmetry": "Ag", "area_percent_of_strongest": 20, "kinetic_energy_and_motion": "O 92%"}, {"frequency_cm-1": 215, "symmetry": "Bg", "area_percent_of_strongest": 9, "kinetic_energy_and_motion": "O 93%"}, {"frequency_cm-1": 279, "symmetry": "Ag", "area_percent_of_strongest": 42, "kinetic_energy_and_motion": "O 95%"}, {"frequency_cm-1": 318, "symmetry": "Bg", "area_percent_of_strongest": "<1", "kinetic_energy_and_motion": "O 94%; stretches Bi–O"}, {"frequency_cm-1": 319, "symmetry": "Ag", "area_percent_of_strongest": 100, "kinetic_energy_and_motion": "O 96%; stretches Bi–O"}, {"frequency_cm-1": 323, "symmetry": "Bg", "area_percent_of_strongest": "<1", "kinetic_energy_and_motion": "O 95%; stretches Bi–O"}, {"frequency_cm-1": 337, "symmetry": "Ag", "area_percent_of_strongest": 5, "kinetic_energy_and_motion": "O 97%; stretches Bi–O"}, {"frequency_cm-1": 376, "symmetry": "Bg", "area_percent_of_strongest": 1, "kinetic_energy_and_motion": "O 97%; stretches Bi–O"}, {"frequency_cm-1": 412, "symmetry": "Ag", "area_percent_of_strongest": 19, "kinetic_energy_and_motion": "O 98%; stretches Bi–O"}, {"frequency_cm-1": 434, "symmetry": "Bg", "area_percent_of_strongest": 2, "kinetic_energy_and_motion": "O 96%; stretches Bi–O"}, {"frequency_cm-1": 444, "symmetry": "Ag", "area_percent_of_strongest": 7, "kinetic_energy_and_motion": "O 98%; stretches Bi–O"}, {"frequency_cm-1": 451, "symmetry": "Bg", "area_percent_of_strongest": 1, "kinetic_energy_and_motion": "O 98%; stretches Bi–O"}, {"frequency_cm-1": 459, "symmetry": "Ag", "area_percent_of_strongest": 51, "kinetic_energy_and_motion": "O 98%; stretches Bi–O"}, {"frequency_cm-1": 467, "symmetry": "Bg", "area_percent_of_strongest": 1, "kinetic_energy_and_motion": "O 98%; stretches Bi–O"}, {"frequency_cm-1": 526, "symmetry": "Ag", "area_percent_of_strongest": 3, "kinetic_energy_and_motion": "O 98%; stretches Bi–O"}, {"frequency_cm-1": 543, "symmetry": "Bg", "area_percent_of_strongest": "<1", "kinetic_energy_and_motion": "O 97%; stretches Bi–O"}], "optical_modes_by_where_symmetry_allows_them": {"Raman": "15Ag + 15Bg", "infrared": "14Au + 13Bu"}, "mean_electronic_permittivity": 5.92}, "structure": {"cell": {"a": 5.869, "b": 8.224, "c": 7.514, "beta": 112.92}, "sites": [["Bi", "4e", 0.0239, 0.1822, 0.3624], ["Bi", "4e", 0.4588, 0.5418, 0.723], ["O", "4e", 0.2321, 0.5287, 0.991], ["O", "4e", 0.265, 0.5478, 0.373], ["O", "4e", 0.2771, 0.1964, 0.2086]], "relaxed_in": "r²SCAN", "starting_structure": "a measured one from the Crystallography Open Database"}, "ground_state": {"method": "r²SCAN", "program": "dft", "energy_above_hull_meV_per_atom": 0, "magnetic_order": "none"}, "notes_on_the_results": {"notes": ["In the vibration at 319 cm⁻¹, with the largest move of an atom taken as 0.1 Å, the first-order changes of length include −0.07 to +0.07 Å for Bi–O (2.12 to 2.52 Å long, and changing most at 2.28).", "With a least direct gap of only 2.97 eV in r²SCAN, the Raman strengths are rough, and in our test a gap of 1.2 eV gave ZnO the wrong strongest line. They grow fast as a gap narrows, so any error in the gap shows in them, and a laser of 2.33 eV that is near the real gap, or above it, gives other strengths, by resonance.", "A separate calculation of its harmonic spectrum, by frozen waves, found no imaginary mode at its own wavevectors.", "The remaining notes are on the crystal's structure and ground state.", "Without spin–orbit coupling, a wide gap in r²SCAN of an oxide of Bi is typically within about 10% of the measured edge of absorption."]}, "run_times": {"this_property": ["r²SCAN DFPT Γ-point phonons, permittivity and Born charges with their ground state (20 atoms, 48 k-points, further k-points of its own for the field's response): 55 s on 16 vCPUs (AMD EPYC).", "r²SCAN DFPT Raman tensors and χ⁽²⁾ with their ground state (20 atoms, 36 k-points, further k-points of its own for the field's response): 2.9 min on 16 vCPUs (AMD EPYC).", "Together these used 60 vCPU-minutes."]}}